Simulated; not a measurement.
{"formula": "Bi2WO6", "space_group": "Aea2", "property": "surface energy and band edges", "of": {"face": "(1 0 0)", "termination": "half a plane of O, with O at 0.89 Å beneath it as cut"}, "method": {"name": "r²SCAN on a slab, with HSE06 for the band edges that are marked so", "program": "dft", "known_error": "In our tests on ten faces, ionisation energies were on average 0.4 eV off in HSE06 and 0.8 in r²SCAN, and up to 1.1 and 1.7 too low (MgO), and seven faces' affinities 0.3 and 0.4 eV off on average, and up to 0.9 and 1.2; the surface energy is untested."}, "notes": ["The cut leaves half of one plane on each side, and a face that ends in a whole plane can have very different values.", "The cut breaks 13.1 Bi–O (2.18 to 2.59 Å) and 4.4 W–O (2.17 Å) bonds per nm², for the two new faces together.", "The slab is bare and stoichiometric. A learned potential (PET-OMat) chose its cut and starting positions, from which r²SCAN relaxed it, with its middle held. A reconstruction may have been missed."], "structure": {"cell": {"a": 5.496, "b": 16.562, "c": 5.518}, "sites": [["Bi", "8b", 0.0246, 0.1733, 0], ["W", "4a", 0, 0, 0.463], ["O", "8b", 0.0774, 0.1071, 0.3889], ["O", "8b", 0.2341, 0.2494, 0.7131], ["O", "8b", 0.2434, 0.4795, 0.1703]], "relaxed_in": "r²SCAN", "starting_structure": "a calculated one from the Materials Project", "slab": {"atoms": 54, "thickness_A": 16.5, "surface_cell": {"a": 5.52, "b": 8.73, "gamma": 71.6}}}, "values": {"surface_energy_J_per_m2": 0.78, "ionisation_energy_eV": 7.31, "electron_affinity_eV": 4.79, "ionisation_energy_hse06_eV": 7.89, "electron_affinity_hse06_eV": 4.57, "gap_at_face_eV": 2.52, "tensile_surface_stress_averaged_over_directions_N_per_m": 0.5, "outer_atoms_move_out_from_slab_middle_A": {"O": {"least": -0.21, "greatest": -0.03}}}, "ground_state": {"method": "r²SCAN", "program": "dft", "energy_above_hull_meV_per_atom": 0, "magnetic_order": "none"}, "notes_on_the_results": {"notes": ["The values leave out spin–orbit coupling, which takes the crystal's gap from 2.52 to 2.51 eV, and can move both band edges.", "Another cut of this face gives 0.79 J/m².", "The remaining notes are on the crystal's structure and ground state.", "Without spin–orbit coupling, a wide gap in r²SCAN of an oxide of Bi is typically within about 10% of the measured edge of absorption."]}, "run_times": {"this_property": ["The learned potential PET-OMat, first guess at the structure, which DFT may not use (18 atoms): 9 s on 4 vCPUs (Intel Xeon).", "The learned potential PET-OMat, screening and relaxations of candidate slabs, 5 runs (at most 128 atoms): from 96 s (1 face) to 7.2 min (13 faces) on 16 vCPUs (Intel Xeon), summing to 20 min.", "r²SCAN single point, 16 runs: from 22 s (36 atoms, 12 k-points, cell with vacuum) to 37 min (90 atoms, 60 k-points, cell with vacuum) on 16 vCPUs, summing to 97 min.", "r²SCAN single point, 6 runs: from 13 s (18 atoms, 60 k-points) to 56 s (36 atoms, 6 k-points, cell with vacuum) on 4 vCPUs, summing to 3.2 min.", "r²SCAN relaxation in a fixed cell, 6 runs (6 k-points, cell with vacuum): from 2.8 min (54 atoms, 12 steps) to 6.3 min (72 atoms, 12 steps) on 16 vCPUs (AMD EPYC), summing to 26 min.", "r²SCAN single point with band energies, 3 runs (12 k-points, bands at 29 k-points, cell with vacuum): from 2.5 min (54 atoms) to 6.1 min (72 atoms) on 16 vCPUs, summing to 14 min.", "r²SCAN single point with band energies (18 atoms, 36 k-points, bands at 1 k-point): 12 s on 4 vCPUs (AMD EPYC).", "HSE06 single point, 4 runs: from 39 s (18 atoms, 36 k-points) to 16 min (54 atoms, 6 k-points, cell with vacuum) on 16 vCPUs, summing to 27 min.", "Together these used 49 vCPU-hours.", "These runs were for 6 cuts of its faces together."]}}